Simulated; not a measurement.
{"formula": "BiMgTi(PO4)3", "space_group": "R3c", "property": "electric field gradients and quadrupole couplings", "method": {"name": "r²SCAN", "program": "dft", "known_error": "In our tests on 74 crystals, 83 quadrupole couplings of various elements lay typically 10% from the measured ones, and within 25% four times in five, though small ones can be far off."}, "notes": ["The gradients are for atoms at rest. Vzz is the tensor's principal value of largest size. A coupling is the size of eQVzz/h, for the isotope's tabulated quadrupole moment Q (Stone, IAEA, INDC(NDS)-0833, 2021, and for Bi arXiv:2503.19488). A site's number counts its element's sites in the structure's order. The gradients are calculated with harder PAW data than usual, which can change the gradients at elements other than Bi by about a tenth.", "Spin–orbit coupling is left out, which can move the gradients at and beside Bi. In our tests it moved some heavy elements' by next to nothing, and Bi's in Bi₂Se₃ by over half."], "structure": {"cell": {"a": 8.891, "c": 19.539}, "sites": [["Bi", "6a", 0, 0, -0.0018], ["Mg", "6a", 0, 0, 0.1604], ["Ti", "6a", 0, 0, 0.3161], ["P", "18b", 0.0063, 0.3226, 0.4192], ["O", "18b", 0.0075, 0.1907, 0.3649], ["O", "18b", 0.014, 0.2621, 0.4901], ["O", "18b", 0.1625, 0.4919, 0.7509], ["O", "18b", 0.1661, 0.0033, 0.7387]], "relaxed_in": "r²SCAN", "starting_structure": "a calculated one from the Materials Project"}, "values": {"sites": {"Bi": {"Vzz_1e21_V_per_m2": 2.01, "asymmetry": 0.0, "Vzz_axis": "along c", "isotope": "209Bi", "quadrupole_coupling_size_MHz": 20.5, "highest_NQR_line_MHz": 3.41}, "Mg": {"Vzz_1e21_V_per_m2": -1.04, "asymmetry": 0.0, "isotope": "25Mg", "quadrupole_coupling_size_MHz": 4.99, "highest_NQR_line_MHz": 1.5}, "Ti": {"Vzz_1e21_V_per_m2": 0.138, "asymmetry": 0.0, "isotope": "49Ti", "quadrupole_coupling_size_MHz": 0.822, "highest_NQR_line_MHz": 0.176}, "P": {"Vzz_1e21_V_per_m2": 3.22, "asymmetry": 0.7}, "O1": {"Vzz_1e21_V_per_m2": 10.3, "asymmetry": 0.19, "isotope": "17O", "quadrupole_coupling_size_MHz": 6.37, "highest_NQR_line_MHz": 1.9}, "O2": {"Vzz_1e21_V_per_m2": 6.93, "asymmetry": 0.67, "isotope": "17O", "quadrupole_coupling_size_MHz": 4.29, "highest_NQR_line_MHz": 1.2}, "O3": {"Vzz_1e21_V_per_m2": 9.89, "asymmetry": 0.64, "isotope": "17O", "quadrupole_coupling_size_MHz": 6.12, "highest_NQR_line_MHz": 1.72}, "O4": {"Vzz_1e21_V_per_m2": 9.15, "asymmetry": 0.7, "isotope": "17O", "quadrupole_coupling_size_MHz": 5.66, "highest_NQR_line_MHz": 1.57}}}, "ground_state": {"method": "r²SCAN", "program": "dft", "energy_above_hull_meV_per_atom": 102, "magnetic_order": "none"}, "notes_on_the_results": {"notes": ["By Löwdin's projections, Bi's p orbital along the axis of Vzz holds 0.53 electrons, and the two across it 0.49 each on average. These counts move charge from anions to cations, so they compare only between sites with like neighbours, and to about 0.03 electron. In our tests an imbalance of under 0.2 electron followed the gradient poorly.", "The remaining notes are on the crystal's structure and ground state.", "Without spin–orbit coupling, a wide gap in r²SCAN of an oxide of Bi is typically within about 10% of the measured edge of absorption."]}, "run_times": {"this_property": ["r²SCAN single point with electric field gradients (36 atoms, 108 k-points, 800 eV cutoff): 20 s on 16 vCPUs (AMD EPYC).", "r²SCAN single point (36 atoms, 108 k-points): 28 s on 16 vCPUs (Intel Xeon).", "Together these used 13 vCPU-minutes."]}}